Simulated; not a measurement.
{"formula": "Sr2Ir3AuGa4", "space_group": "P-4m2", "property": "Bader charges", "method": {"name": "r²SCAN, with Bader's analysis of the density", "program": "our DFT code", "known_error": "In our tests on over 100 crystals, our DFT code's and VASP's mean charges of an element differed by 0.01 e in the median, and by about 0.3 e at most, in perchlorates, where our DFT code's match a calculation with all the electrons."}, "notes": ["Sites are numbered by element in the order of the structure's list, and are given only where an element's atoms differ by 0.05 e or more.", "A Bader charge is not an oxidation state: in a salt it's usually smaller, and in an alloy it also counts how the atoms share the space.", "Our own script averages the atoms' charges, and gives any maximum of the density on a bond between two like atoms of a non-metal or metalloid to those atoms.", "Electrons between the atoms, as in an electride, count as an atom's unless the density has a maximum there.", "The values leave out spin–orbit coupling."], "values": {"mean_charges_e": {"Sr": 1.42, "Ir": -1.28, "Au": -0.77, "Ga": 0.44}, "charges_of_unlike_sites_e": {"Ir1": -0.96, "Ir2": -1.44, "Ga1": 0.48, "Ga2": 0.49, "Ga3": 0.4}, "mean_basin_volumes_Å3": {"Sr": 17.5, "Ir": 25.9, "Au": 23.0, "Ga": 14.7}}, "structure": {"cell": {"a": 4.312, "c": 10.447}, "sites": [["Sr", "2g", 0, 0.5, 0.2525], ["Ir", "1a", 0, 0, 0], ["Ir", "2g", 0, 0.5, 0.6267], ["Au", "1b", 0.5, 0.5, 0], ["Ga", "1c", 0.5, 0.5, 0.5], ["Ga", "1d", 0, 0, 0.5], ["Ga", "2g", 0, 0.5, 0.8664]], "relaxed_in": "r²SCAN", "starting_structure": "a calculated one from the Alexandria database"}, "ground_state": {"method": "r²SCAN", "program": "our DFT code", "energy_above_hull_meV_per_atom": 70, "magnetic_order": "none"}, "run_times": {"this_property": ["Our DFT code, r²SCAN single point with Bader charges (10 atoms, 432 k-points): 42 s on 4 vCPUs (AMD EPYC)."]}}